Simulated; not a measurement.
{"formula": "Pd9InBi2", "space_group": "P4/mmm", "property": "optical response and colour of a metal", "method": {"name": "r²SCAN", "program": "dft", "known_error": "In our tests on 21 metals, its reflectance near 633 nm missed the measured one by 4 percentage points in the median, but by 19 to 28 in copper, TiN and AuAl₂, and in an earlier test by 38 in VN."}, "notes": ["The spectrum is that of independent particles, without local fields or spin–orbit coupling. The free electrons' damping isn't calculated, but taken as 0.1 eV. The transitions between bands are smeared by 0.1 eV, and their lifetimes, which would smooth peaks and dips, are left out.", "A reflectance is a flat surface's at normal incidence, and the colour is that of its mirror reflection in daylight. They and ε are means over polarisations. The film is free-standing and has that mean ε, and the sunlight is AM1.5G. The sphere is far smaller than the wavelength, and a value for a range is a mean over photon energy.", "The lowest plasmon is taken as the first energy at which ε₁ rises through zero with an ε₂ under 2, or under 5 if that zero is sharp."], "structure": {"cell": {"a": 4.071, "c": 12.155}, "sites": [["Pd", "1a", 0, 0, 0], ["Pd", "2e", 0, 0.5, 0.5], ["Pd", "2g", 0, 0, 0.3337], ["Pd", "4i", 0, 0.5, 0.1611], ["In", "1c", 0.5, 0.5, 0], ["Bi", "2h", 0.5, 0.5, 0.3266]], "relaxed_in": "r²SCAN", "starting_structure": "a calculated one from the Alexandria database"}, "values": {"unscreened_plasma_energy_of_free_electrons_eV": 2.81, "least_unscreened_plasma_energy_over_polarisations_eV": 2.24, "polarisation_of_plasmon_and_onset": "across c", "lowest_plasmon_eV": null, "interband_onset_eV": null, "reflectance_percent": {"450 nm": 65, "550 nm": 66, "633 nm": 67, "650 nm": 67}, "permittivity_at_633_nm": {"ε1": -8.4, "ε2": 36}, "interband_ε2": {"0.5 eV": 33, "0.75 eV": 37, "1 eV": 49, "1.25 eV": 44, "1.5 eV": 45, "2 eV": 34, "3 eV": 12, "5 eV": 6.4}, "plasmonic_quality_−ε1/ε2_at_633_nm": 0.24, "colour_CIELAB": {"L*": 85, "a*": 0, "b*": 1, "C*": 1}, "sunlight_absorbed_by_an_opaque_piece_percent": 36, "daylight_through_a_10_nm_film_percent": 14, "width_of_hyperbolic_range_eV": 0.0, "absorption_of_a_small_sphere_in_water_um2_per_um3": {"400 to 700 nm": 12, "700 to 1350 nm": 2.9}, "mean_interband_ε2_from_800_to_2500_nm": 42}, "ground_state": {"method": "r²SCAN", "program": "dft", "energy_above_hull_meV_per_atom": 4, "magnetic_order": "none"}, "notes_on_the_results": {"notes": ["The free electrons' plasma energy is 2.81 eV (3.1 across c and 2.2 along c). The plasmon is given for light polarised across c, where the crystal conducts best. That polarisation's ε₁ first rises through zero at 0.48 eV, but with an ε₂ of 41 that is too damped to count as a plasmon. That polarisation has no plasmon up to 24 eV.", "Up to 8 eV, the mean ε₂ of the transitions between bands has a local peak of 50 at 1.1 eV. For light polarised across c, the ε₂ of the transitions between bands is already over 1 at 0.3 eV, the lowest energy that is looked at, so no onset is given.", "The absorption of a small sphere of it in water has no strong, clear peak between 0.5 and 5 eV, but rises to 73 μm² per μm³ by 5 eV. The sphere's plasmon needs ε₁ near −3.5 and a small ε₂.", "From 1.65 eV to 1.73 eV, ε₁ is negative for one polarisation and positive for another. But to count as hyperbolic it has to be larger in size than ε₂ in both, and no such range is 0.05 eV wide. Within that stretch it comes nearest at 1.69 eV, where ε is −1.8 + 43i across c and 2.3 + 45i along c.", "The remaining notes are on the crystal's structure and ground state.", "Spin–orbit coupling takes the ground state's density of states at the Fermi level from 0.31 to 0.39 per eV per atom."]}, "run_times": {"this_property": ["r²SCAN single point with independent-particle optics (12 atoms, 288 k-points, 211 bands, k·p interpolation between the k-points): 2.8 min on 4 vCPUs (AMD EPYC)."]}}